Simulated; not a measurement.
{"material": "amorphous SiO₂/largely crystalline HfO₂ with an oxide layer of 75% In and 25% Ho", "family": "dipole layers between amorphous silica and largely crystalline hafnia", "design": {"dopant": "Ho", "codopant": "In", "share": 75}, "added_cations_1e14_per_cm2": {"Ho": 1.81, "In": 5.44}, "method": "Learned potentials made this structure. NEP89 quenched the two films, and PET-MAD relaxed them, and then, with every mass set to 25 u, melted the middle of the stack at 5000 K, held it at 3200 K for 4.5 ps, cooled it to 1400 K in 9 ps and then to 100 K, and relaxed it. r²SCAN in our DFT code at 500 eV (PAW, Γ point, dipole correction) then relaxed it for up to 12 steps, towards 0.12 eV/Å. Atoms tagged 0 stayed where the potentials put them, and those tagged 2 moved as one body. The undoped stacks' and crystalline oxides' values were calculated beforehand in our DFT code, with the same PAW files. A threshold shift is the vacuum step of a blank, which is the same stack with a layer of HfO₂, less this stack's. The learned potential is poor for open 4f shells, so it melted Y in place of Ho, and only the DFT relaxation tells the two apart. There Ho is trivalent, with its 4f electrons held in the core, so their levels are left out of the gap.", "check_against_measurements": "This method missed its check: for six elements, differences between mean shifts were 0.32 V off, where 0.25 was allowed and predicting no change gives 0.44. That supports a large change's direction, and not its size. The other quantities are unchecked. No measured shift was compared for Ho. No measured shift was compared for In.", "limits": "There is no silicon channel, gate metal or fixed charge, and the layer was put at the interface by hand. The potentials have no explicit long-range electrostatics. PET-MAD's energies favour large dipoles more than r²SCAN's do, so it probably exaggerates differences between layers. The slab's free faces can set its gap. The melt's height is fixed by an assumed volume for each oxide, which the added thickness mostly repeats.", "note": "This is one small glass. Its step scatters from glass to glass by 0.6 to 1.2 V, depending on the layer, so only the mean of many is a prediction. A state's shares are as our DFT code divides it among the atoms, and another division would give other shares.", "caution": "Some of these results are doubtful; see the notes after them.", "zero_of_the_shifts": "The blank only adds HfO₂ to HfO₂, which should shift nothing, yet its vacuum step lies 0.26 ± 0.05 V from that of the stack with no layer, for an unknown cause. So the zero of these shifts is unsure by about that much, and those from the blank were mostly more negative than the measured ones. This layer's mean shift is negative from the blank and positive from the stack with no layer, so the calculation doesn't show which way it moves a threshold.", "threshold_shift_of_all_cells_V": {"mean": -0.193, "standard_error": 0.067, "cells": 126, "mean_from_the_stack_with_no_layer": 0.059}, "r2SCAN": {"vacuum_step_hafnia_less_silica_eV": -1.461, "slab_gap_eV": 2.554, "highest_filled_state_shares": {"O": 0.95, "Si": 0.01, "Hf": 0.03, "Ho": 0.0, "In": 0.0}, "lowest_empty_state_shares": {"O": 0.53, "Si": 0.03, "Hf": 0.03, "Ho": 0.01, "In": 0.4}, "threshold_shift_V": 0.092, "largest_force_left_eV_per_angstrom": 0.113, "dopants": {"Ho": {"effective_coordination_number": 4.93, "oxygen_bond_angstrom": 2.229, "share_of_its_oxygens_on_Si": 0.11, "share_of_its_oxygens_on_Hf": 0.67}, "In": {"effective_coordination_number": 4.32, "oxygen_bond_angstrom": 2.092, "share_of_its_oxygens_on_Si": 0.33, "share_of_its_oxygens_on_Hf": 0.62}}, "Si_O_Si_bridges": 41, "oxygens_on_one_Si": 14, "O_O_bonds": 0}, "structure_from_the_learned_potentials": {"cell_angstrom": [10.5, 10.5, 29.0], "elements": "O O Si O O O O Si Si O O Si O O O Si O O Si Si Si O O Si O O O Si O O Si Si O O O O O Si Si O O O Si Si O O Si O O Si O O O O O O O O O Si O Si Si O O O O Si Si O O Si Hf O O O Hf Hf O O O Hf O Hf O Hf Hf O O Hf Hf O O O O Hf O O O O Hf Hf O Hf Hf O O O O O O O O O Hf Hf Hf Hf O O O O O Hf O O Hf O O O O Hf O O O Hf Hf O O O Hf O O O Ho In O O In In O O O O O O In O O Ho O In In O", "tags": "10001011101011000110110111110011001110110101000100010101111001010000100011221212111121222222212221121212211211221112122212211111111212221122122111111111111111111111", "positions_angstrom": [[1.53, 1.753, 12.842], [0.514, 7.755, 8.1], [7.578, 5.099, 6.138], [5.448, 2.96, 7.492], [4.447, 6.858, 15.063], [6.96, 9.418, 5.921], [10.051, 6.579, 10.022], [8.459, 2.978, 11.066], [3.022, 0.318, 9.686], [1.35, 4.02, 5.554], [10.46, 3.47, 17.822], [0.034, 3.964, 6.538], [1.692, 0.932, 10.428], [5.287, 4.342, 16.507], [3.249, 5.728, 5.784], [6.077, 6.374, 8.392], [7.47, 6.648, 5.564], [9.996, 2.423, 11.168], [1.105, 2.178, 11.293], [3.808, 7.034, 6.548], [6.982, 3.922, 13.411], [0.157, 5.51, 16.273], [5.039, 7.69, 5.719], [8.156, 9.798, 12.069], [1.802, 3.575, 10.908], [7.954, 10.258, 10.533], [7.635, 2.228, 9.888], [7.111, 5.603, 11.102], [6.71, 7.757, 7.825], [0.316, 5.029, 7.73], [7.898, 0.752, 9.302], [4.896, 9.587, 12.141], [4.504, 6.445, 7.922], [2.979, 3.756, 7.625], [6.511, 9.621, 12.41], [5.514, 1.721, 16.128], [8.261, 4.531, 10.658], [4.164, 3.02, 8.449], [9.507, 7.116, 11.488], [9.413, 8.721, 11.88], [4.05, 3.232, 5.301], [1.992, 5.803, 9.439], [5.555, 2.891, 5.886], [4.041, 7.486, 16.48], [9.461, 0.794, 8.732], [3.743, 1.508, 8.858], [9.966, 0.881, 7.202], [4.218, 10.368, 13.498], [0.534, 10.145, 6.89], [2.902, 4.169, 6.034], [2.411, 9.718, 8.629], [6.092, 6.069, 9.951], [6.595, 4.036, 5.374], [4.492, 8.054, 12.183], [0.008, 2.388, 6.926], [3.354, 2.742, 15.254], [4.102, 10.276, 10.838], [3.348, 5.539, 11.704], [2.806, 6.906, 17.452], [0.559, 6.25, 8.74], [9.084, 4.483, 5.972], [4.884, 3.141, 15.506], [1.488, 8.949, 7.544], [4.13, 3.973, 9.77], [8.576, 0.774, 6.392], [6.12, 1.372, 5.711], [6.996, 5.216, 7.673], [7.029, 0.372, 6.647], [2.826, 4.773, 10.41], [2.605, 8.134, 6.658], [6.599, 0.377, 8.271], [6.583, 7.89, 6.2], [6.427, 5.049, 18.054], [5.241, 8.857, 19.795], [6.317, 5.529, 23.691], [1.398, 0.281, 21.885], [9.283, 3.711, 19.565], [2.509, 9.028, 22.167], [7.964, 3.64, 17.971], [9.175, 3.779, 21.686], [5.238, 7.42, 17.616], [1.213, 5.502, 18.045], [7.889, 6.919, 11.539], [9.075, 4.055, 16.139], [3.875, 2.031, 23.655], [3.935, 7.246, 19.522], [10.423, 0.277, 23.272], [3.928, 0.282, 21.691], [9.124, 2.03, 23.646], [2.512, 2.03, 22.176], [7.759, 5.528, 22.163], [9.122, 5.533, 23.642], [6.319, 9.024, 23.691], [2.876, 1.952, 20.025], [1.066, 2.029, 23.699], [5.174, 0.275, 23.276], [3.926, 3.778, 21.692], [5.185, 5.674, 19.528], [0.123, 0.31, 18.162], [6.645, 3.776, 21.884], [6.637, 9.125, 18.365], [5.172, 7.276, 23.269], [10.396, 3.041, 14.869], [5.173, 3.777, 23.277], [7.761, 2.028, 22.168], [7.936, 5.489, 19.887], [3.518, 9.039, 16.219], [1.396, 3.779, 21.885], [5.684, 3.176, 18.786], [6.599, 9.238, 16.189], [9.173, 7.277, 21.68], [6.645, 0.277, 21.881], [2.43, 3.815, 18.08], [8.246, 9.063, 20.05], [6.864, 1.853, 17.736], [10.42, 3.778, 23.274], [9.25, 0.426, 19.606], [2.509, 5.53, 22.169], [1.065, 5.531, 23.693], [9.177, 0.282, 21.684], [2.598, 5.707, 19.981], [3.923, 7.276, 21.685], [6.318, 2.025, 23.695], [3.857, 0.092, 19.533], [10.429, 5.392, 19.59], [0.074, 2.089, 19.991], [1.413, 2.013, 18.474], [7.983, 1.991, 19.973], [8.074, 4.542, 14.393], [7.782, 5.646, 16.637], [2.701, 8.966, 19.968], [10.42, 7.278, 23.266], [0.354, 7.582, 18.448], [1.392, 7.279, 21.874], [3.875, 9.026, 23.641], [7.759, 9.027, 22.161], [3.468, 6.745, 13.256], [2.644, 0.452, 17.964], [6.643, 7.278, 21.874], [1.067, 9.025, 23.691], [9.235, 7.153, 19.524], [9.124, 9.029, 23.636], [3.874, 5.531, 23.646], [8.255, 2.073, 16.103], [1.203, 9.241, 17.11], [3.914, 3.906, 19.568], [2.117, 5.448, 14.175], [7.716, 2.772, 12.494], [5.02, 10.327, 15.486], [2.063, 10.258, 13.672], [2.038, 8.165, 13.595], [5.659, 3.302, 14.093], [8.038, 7.71, 17.992], [10.242, 6.326, 12.662], [8.689, 0.195, 13.275], [5.468, 0.402, 18.363], [9.584, 1.113, 14.822], [6.322, 5.019, 12.38], [0.919, 0.186, 15.29], [8.054, 7.592, 15.836], [10.081, 8.232, 15.617], [1.765, 3.448, 14.252], [0.519, 6.782, 14.478], [7.96, 0.187, 18.077]]}, "structure_after_r2SCAN": {"cell_angstrom": [10.5, 10.5, 29.0], "elements": "O O Si O O O O Si Si O O Si O O O Si O O Si Si Si O O Si O O O Si O O Si Si O O O O O Si Si O O O Si Si O O Si O O Si O O O O O O O O O Si O Si Si O O O O Si Si O O Si Hf O O O Hf Hf O O O Hf O Hf O Hf Hf O O Hf Hf O O O O Hf O O O O Hf Hf O Hf Hf O O O O O O O O O Hf Hf Hf Hf O O O O O Hf O O Hf O O O O Hf O O O Hf Hf O O O Hf O O O Ho In O O In In O O O O O O In O O Ho O In In O", "tags": "10001011101011000110110111110011001110110101000100010101111001010000100011221212111121222222212221121212211211221112122212211111111212221122122111111111111111111111", "positions_angstrom": [[1.408, 1.737, 12.761], [0.514, 7.755, 8.1], [7.578, 5.099, 6.138], [5.448, 2.96, 7.492], [4.288, 6.769, 14.932], [6.96, 9.418, 5.921], [10.002, 6.558, 9.977], [8.388, 2.97, 11.019], [2.996, 0.327, 9.667], [1.35, 4.02, 5.554], [10.189, 3.342, 17.659], [0.034, 3.964, 6.538], [1.636, 0.914, 10.37], [5.031, 4.237, 16.353], [3.249, 5.728, 5.784], [6.077, 6.374, 8.392], [7.47, 6.648, 5.564], [9.924, 2.431, 11.104], [1.026, 2.163, 11.213], [3.808, 7.034, 6.548], [6.826, 3.852, 13.306], [-0.095, 5.419, 16.124], [5.039, 7.69, 5.719], [8.065, 9.739, 12.006], [1.73, 3.543, 10.789], [7.907, 10.215, 10.478], [7.6, 2.221, 9.824], [7.032, 5.581, 11.078], [6.71, 7.757, 7.825], [0.316, 5.029, 7.73], [7.892, 0.741, 9.281], [4.802, 9.533, 12.092], [4.504, 6.445, 7.922], [2.979, 3.756, 7.625], [6.42, 9.544, 12.335], [5.27, 1.626, 15.974], [8.192, 4.527, 10.634], [4.164, 3.02, 8.449], [9.429, 7.077, 11.43], [9.343, 8.674, 11.842], [4.05, 3.232, 5.301], [1.991, 5.82, 9.433], [5.555, 2.891, 5.886], [3.806, 7.347, 16.342], [9.461, 0.794, 8.732], [3.743, 1.508, 8.858], [9.966, 0.881, 7.202], [4.073, 10.293, 13.427], [0.534, 10.145, 6.89], [2.902, 4.169, 6.034], [2.411, 9.718, 8.629], [6.024, 6.062, 9.935], [6.595, 4.036, 5.374], [4.371, 8.005, 12.111], [0.008, 2.388, 6.926], [3.148, 2.66, 15.027], [4.048, 10.258, 10.801], [3.258, 5.438, 11.714], [2.558, 6.74, 17.272], [0.559, 6.25, 8.74], [9.084, 4.483, 5.972], [4.668, 3.043, 15.332], [1.488, 8.949, 7.544], [4.122, 3.966, 9.768], [8.576, 0.774, 6.392], [6.12, 1.372, 5.711], [6.996, 5.216, 7.673], [7.029, 0.372, 6.647], [2.787, 4.733, 10.375], [2.605, 8.134, 6.658], [6.599, 0.377, 8.271], [6.583, 7.89, 6.2], [6.157, 4.936, 17.913], [4.928, 8.724, 19.62], [5.972, 5.373, 23.478], [1.053, 0.125, 21.672], [8.988, 3.56, 19.377], [2.164, 8.872, 21.954], [7.683, 3.518, 17.799], [8.83, 3.623, 21.474], [4.988, 7.271, 17.488], [0.945, 5.369, 17.893], [7.809, 6.903, 11.496], [8.838, 3.957, 16.006], [3.53, 1.875, 23.442], [3.638, 7.108, 19.332], [10.077, 0.122, 23.059], [3.583, 0.126, 21.478], [8.778, 1.874, 23.434], [2.167, 1.875, 21.963], [7.414, 5.372, 21.95], [8.777, 5.378, 23.43], [5.973, 8.868, 23.479], [2.56, 1.795, 19.821], [0.721, 1.873, 23.486], [4.828, 0.119, 23.063], [3.58, 3.622, 21.479], [4.866, 5.527, 19.37], [-0.15, 0.145, 17.969], [6.299, 3.62, 21.671], [6.362, 8.978, 18.201], [4.827, 7.12, 23.056], [10.203, 2.93, 14.781], [4.828, 3.621, 23.064], [7.416, 1.872, 21.956], [7.62, 5.353, 19.69], [3.262, 8.891, 16.117], [1.05, 3.623, 21.673], [5.419, 3.042, 18.629], [6.344, 9.061, 16.031], [8.827, 7.122, 21.467], [6.3, 0.121, 21.669], [2.15, 3.664, 17.876], [7.914, 8.915, 19.854], [6.605, 1.727, 17.577], [10.075, 3.623, 23.062], [8.962, 0.268, 19.401], [2.164, 5.374, 21.956], [0.719, 5.375, 23.48], [8.831, 0.126, 21.471], [2.278, 5.561, 19.773], [3.578, 7.12, 21.472], [5.972, 1.869, 23.482], [3.558, -0.059, 19.323], [10.11, 5.25, 19.4], [-0.234, 1.93, 19.786], [1.122, 1.864, 18.273], [7.676, 1.827, 19.759], [7.906, 4.515, 14.271], [7.534, 5.538, 16.525], [2.375, 8.828, 19.738], [10.075, 7.122, 23.054], [0.094, 7.452, 18.299], [1.046, 7.123, 21.662], [3.53, 8.87, 23.429], [7.414, 8.871, 21.948], [3.276, 6.74, 13.169], [2.377, 0.329, 17.752], [6.298, 7.122, 21.661], [0.722, 8.869, 23.479], [8.947, 7.008, 19.322], [8.779, 8.873, 23.424], [3.528, 5.375, 23.434], [8.024, 1.971, 15.964], [0.966, 9.104, 16.956], [3.628, 3.748, 19.358], [1.94, 5.455, 14.143], [7.593, 2.722, 12.404], [4.761, 10.206, 15.436], [1.904, 10.246, 13.551], [1.843, 8.156, 13.462], [5.512, 3.204, 13.96], [7.793, 7.598, 17.792], [10.13, 6.227, 12.58], [8.578, 0.177, 13.176], [5.179, 0.239, 18.14], [9.425, 0.988, 14.797], [6.198, 4.986, 12.31], [0.764, 0.079, 15.197], [7.797, 7.46, 15.667], [9.818, 8.166, 15.525], [1.537, 3.467, 14.143], [0.326, 6.768, 14.398], [7.683, 0.041, 17.882]]}, "notes_on_the_results": {"known_limit": "Where our DFT code holds a lanthanide's 4f shell in the core, it uses pslibrary's PAW files with an added f projector. That projector was set by agreement with VASP, so a repeat in VASP isn't wholly independent. "}, "run_times": ["melt and quench of 2 cells with the learned potential PET-MAD, 64 runs (164 atoms): 1,989 to 6,169 s each on 4 vCPUs (AMD EPYC, Intel Xeon).", "r²SCAN relaxation in our DFT code, 128 runs (164 atoms): 141 to 1,187 s each on 16 vCPUs (AMD EPYC, Intel Xeon).", "HSE06 single point in our DFT code, 4 runs (164 atoms): 423 to 1,317 s each on 16 vCPUs (AMD EPYC, Intel Xeon)."]}